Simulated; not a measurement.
{"what": "The least recoil energy that knocks SiF₃ off a surface, as in sputtering and in the ion step of plasma atomic layer etching", "surface": "Si(111), with one H on each top Si atom, then modified (added HF: 4 in the cell, or 3.5 per nm²)", "kick": "It's given to the group SiF₃, led by its Si, along the outward normal. All its atoms get the same velocity, whereas a real collision usually hits one. Of a recoil of the Si alone, only 33% would be the motion of the group as a whole, so its threshold could be quite different.", "series": "Other records change the material, its ending, the modifier, its coverage, the kicked atoms or the angle.", "method": "Born–Oppenheimer molecular dynamics in plane-wave PAW DFT, with r²SCAN in VASP, a cutoff of 400 eV and no dipole correction. It has a shifted 2×2 mesh, Gaussian smearing of 0.08 eV, whose free energy it follows, and the PAW files F, H and Si.", "search": "The kicked atoms are given one common velocity, and the rest start still, at 0 K. Velocity Verlet moves them on VASP's forces, with no thermostat and a time step that keeps each move under about 0.1 Å. As bonds stretch, the electrons are solved again from spin-polarised starts, and a lower state is taken. A trial near the threshold then goes back to about where that state became the lower. The energy that it still gains is added to the outward motion of the kicked atoms and their ligands. A trial ends once the leading atom has turned back, or has come clear, with whatever it carries, by 2.5 Å more than the covalent radii's sum and at least 4 Å, or by 0.8 Å less once it's over the whole slab and pulled by under 0.2 eV/Å. One that does neither in 1.6 ps or 700 steps, or that nears the slab's next image, counts as not leaving. One that is clear counts as leaving if it has energy to spare. That is its kinetic energy along the normal, less the binding that remains and the numerical drift of the total energy, of which a hot molecule, or one with atoms that weren't kicked, is charged only its rise's share. The binding comes from the slab and the fragment calculated apart, each neutral and as it stands. Kicks are tried until one that takes it off and one that doesn't lie within 6%. That assumes that a stronger kick never does less, which can fail where the atom runs into others or can take them with it. Where that seemed likely, a weaker kick was tried too.", "limits": "This is one site and one direction, and counts only the first flight. What leaves is taken to be neutral, and the electrons stay in their lowest state that was found. Their total spin is free to change, which a real flight may be too quick for, and would then cost more. There are no vibrations, which would spread the threshold, and no spin–orbit coupling, which would lower it for a heavy open-shell atom. It isn't the ion energy at which sputtering begins, since an ion passes on only part of its energy, and that has to be turned outwards.", "check_against_measurements": "Three thresholds in r²SCAN were checked against electron-beam damage. A threshold's largest part is the energy to free an atom, which was checked by 24 elements' cohesive energies, without zero-point or spin–orbit terms. In r²SCAN those are a mean of 0.36 eV (6%) off, and the differences between elements 0.51 eV (25%), of which 94% have the right sign. The three thresholds meet the marks that were set beforehand, but those differences miss theirs, of 20%, so a comparison between elemental solids is rough. Si's own cohesive energy is 4.67 eV, 0.2% over its sublimation enthalpy at 298 K (CODATA, 1989). Its bonds to other elements weren't checked.", "slab": "F₄H₂₂Si₅₄, over 115 Å². The slab was cut from the bulk crystal, with 3 bilayers and an H-capped back. The lowest bilayer and its H are held. The modified layer is the lowest, in r²SCAN+rVV10 in our DFT code, of those that learned potentials proposed after 6,977 trial structures. A plasma leaves a layer that is less ordered, and often thicker. Its lattice is r²SCAN+rVV10's, from our DFT code. Its free atoms were relaxed in r²SCAN in VASP, to a largest force of 0.02 eV/Å.", "threshold_in_r²SCAN": {"eV": 4.48, "between_eV": [4.264, 4.498], "found": "where the spare energy vanishes, by interpolation", "the_Si_leaves_just_above_it_as": "SiF₃", "ratio_to_the_frozen_removal_energy": 1.41}, "the_kicked_atoms": {"about": "In r²SCAN, before the kick. Bonds are judged by distance, up to 1.25 times the covalent radii's sum, but none is counted between a compound's cations, and only one for an H on a non-metal. Bader's charges scatter by about 0.1 e between like atoms, and divide a bond between the host's own atoms unreliably.", "kicked_mass_Da": 85.1, "depth_of_the_Si_under_the_highest_atom_Å": 0.93, "bonds_to_the_rest_Å": {"Si–Si": [2.32]}, "bonds_within_the_group_Å": {"Si–F": [1.59, 1.59, 1.59]}, "Bader_charges_e": {"the_kicked_Si": 2.1, "the_whole_group": -0.42, "mean_of_the_atoms_that_hold_it": {"Si": 0.2}}, "the_slab's_gap_on_these_k_points_eV": 1.59}, "frozen_removal_energy": {"about": "The energy to take the kicked atoms far away with every atom frozen, theirs and the slab's, as single points on the r²SCAN structure. The slab and the free atoms are each neutral, and each the lowest that a few starting spins led to. The other methods start from r²SCAN's electronic states, and only rVV10 has long-range dispersion. Nothing relaxes, so it's more than a desorption energy.", "eV": {"r²SCAN": 3.17, "r²SCAN+rVV10": 3.36, "PBEsol": 3.24, "RPBE": 2.78, "HSE06": 3.15}, "the_methods": "agree that it costs energy", "spread_eV": 0.58, "spread_%_of_r²SCAN's": 18.4, "moments_in_r²SCAN_μB": {"free SiF₃": 1, "the slab that is left": 1.0}}, "trials_in_r²SCAN": [{"kick_eV": 4.264, "outcome": "SiF₃ comes clear, but would fall back", "after_fs": 177, "steps_calculated": 118, "highest_rise_of_the_group's_centre_Å": 2.31, "kinetic_energy_along_the_normal_eV": 0.01, "binding_that_remains_eV": 0.14, "spare_eV": -0.19, "gained_by_changes_of_spin_state_eV": 0.02, "drift_of_the_total_energy_%_of_the_kick": 1.3}, {"kick_eV": 4.498, "outcome": "SiF₃ leaves", "after_fs": 163, "steps_calculated": 109, "highest_rise_of_the_group's_centre_Å": 2.58, "kinetic_energy_along_the_normal_eV": 0.14, "binding_that_remains_eV": 0.1, "spare_eV": 0.01, "gained_by_changes_of_spin_state_eV": 0.04, "drift_of_the_total_energy_%_of_the_kick": 0.5}, {"kick_eV": 4.745, "outcome": "SiF₃ leaves", "after_fs": 138, "steps_calculated": 92, "highest_rise_of_the_group's_centre_Å": 2.64, "kinetic_energy_along_the_normal_eV": 0.45, "binding_that_remains_eV": 0.14, "spare_eV": 0.27, "gained_by_changes_of_spin_state_eV": 0.03, "drift_of_the_total_energy_%_of_the_kick": 0.8}], "the_slowest_flight_that_left": {"about": "In r²SCAN, after the kick of 4.498 eV. The rise, the kinetic energy and the pull are along the normal, for the centre of mass of the kicked atoms with any ligands that hung on them, less any that have broken away. Their moment is that within the PAW spheres, which hold only part of it.", "columns": ["fs", "rise_Å", "kinetic_energy_eV", "the_cell's_potential_energy_eV", "pull_back_eV_per_Å", "moment_μB"], "rows": [[16.3, 0.5, 3.76, 0.65, 2.12, 0.0], [35.8, 1.03, 2.61, 1.57, 2.23, 0.0], [58.3, 1.51, 1.56, 2.51, 2.16, 0.0], [91.3, 2.01, 0.62, 3.66, 1.62, 0.0], [151.3, 2.51, 0.16, 3.73, 0.35, 0.44]], "hardest_pull_eV_per_Å": 2.3, "at_a_rise_of_Å": 0.63, "as_SiF₃_comes_clear": {"angle_from_the_normal_deg": 4, "kinetic_energy_of_its_sideways_motion_eV": 0.0, "kinetic_energy_of_its_rotation_and_vibration_eV": 0.03, "kinetic_energy_of_the_slab_eV": 0.68, "largest_move_of_an_atom_of_the_slab_Å": 0.42}}, "tests_of_the_method": {"The frozen removal energy in r²SCAN on a Γ-centred 3×3 mesh": {"eV": 3.18, "difference_eV": 0.0, "difference_%": 0.1}}, "structure": {"about": "In Å, with atoms counted from 0.", "cell": [[11.531, 0.0, 0.0], [-5.766, 9.986, 0.0], [0.0, 0.0, 25.7]], "symbols": ["Si", "Si", "Si", "Si", "Si", "Si", "Si", "Si", "Si", "Si", "Si", "Si", "Si", "Si", "Si", "Si", "Si", "Si", "H", "H", "H", "H", "H", "H", "H", "H", "H", "Si", "Si", "Si", "Si", "Si", "Si", "Si", "Si", "Si", "Si", "Si", "Si", "Si", "Si", "Si", "Si", "Si", "Si", "Si", "Si", "Si", "Si", "Si", "Si", "Si", "Si", "Si", "Si", "Si", "Si", "Si", "Si", "Si", "Si", "Si", "Si", "F", "H", "H", "H", "H", "H", "H", "H", "H", "H", "F", "H", "F", "H", "F", "H", "H"], "positions": [[1.922, 7.767, 3.496], [5.766, 1.11, 3.496], [3.844, 4.438, 3.496], [5.766, 7.767, 3.496], [9.609, 1.11, 3.496], [7.687, 4.438, 3.496], [-1.922, 7.767, 3.496], [1.922, 1.11, 3.496], [0.0, 4.438, 3.496], [0.0, 6.658, 4.28], [3.844, 0.0, 4.28], [1.922, 3.329, 4.28], [3.844, 6.658, 4.28], [7.687, 0.0, 4.28], [5.766, 3.329, 4.28], [-3.844, 6.658, 4.28], [0.0, 0.0, 4.28], [-1.922, 3.329, 4.28], [1.922, 7.767, 2.0], [5.766, 1.11, 2.0], [3.844, 4.438, 2.0], [5.766, 7.767, 2.0], [9.609, 1.11, 2.0], [7.687, 4.438, 2.0], [-1.922, 7.767, 2.0], [1.922, 1.11, 2.0], [0.0, 4.438, 2.0], [3.85, 6.663, 6.636], [7.677, -0.006, 6.633], [5.754, 3.32, 6.633], [-3.84, 6.644, 6.614], [-5.77, 9.994, 6.626], [-1.919, 3.33, 6.635], [0.009, 6.659, 6.632], [3.843, 0.002, 6.632], [1.924, 3.337, 6.634], [1.933, 5.554, 7.43], [-0.012, 8.872, 7.436], [3.829, 2.214, 7.442], [5.775, 5.543, 7.405], [3.846, 8.887, 7.417], [7.683, 2.217, 7.407], [-1.917, 5.556, 7.41], [-3.85, 8.862, 7.361], [0.009, 2.223, 7.425], [5.828, 5.491, 9.747], [3.822, 8.967, 9.762], [7.668, 2.192, 9.754], [-1.902, 5.542, 9.755], [-3.913, 11.733, 13.108], [-0.012, 2.261, 9.777], [1.95, 5.574, 9.783], [-0.003, 8.87, 9.793], [3.834, 2.238, 9.807], [3.881, 4.472, 10.543], [1.952, 7.798, 10.537], [5.748, 1.102, 10.554], [7.727, 4.389, 10.503], [7.699, 4.452, 12.822], [9.593, 1.165, 10.541], [0.014, 4.465, 10.519], [-1.681, 7.594, 10.832], [1.883, 1.363, 10.79], [6.454, 3.699, 13.462], [-1.96, 1.156, 12.032], [3.906, 4.486, 12.032], [5.986, 6.862, 10.281], [-0.03, 4.469, 12.008], [5.074, 8.383, 10.297], [-1.159, 7.278, 12.191], [-3.854, 8.824, 8.849], [-3.944, 9.871, 10.701], [1.942, 7.8, 12.029], [-3.799, 13.3, 13.462], [-2.977, 8.285, 10.998], [8.991, 3.799, 13.474], [-5.183, 11.238, 13.689], [7.639, 5.95, 13.348], [-2.768, 11.047, 13.752], [5.783, 1.108, 12.045]], "held_atoms": [0, 1, 2, 3, 4, 5, 6, 7, 8, 9, 10, 11, 12, 13, 14, 15, 16, 17, 18, 19, 20, 21, 22, 23, 24, 25, 26], "kicked_atoms": [58, 63, 75, 77], "direction_of_the_kick": [0, 0, 1], "moves_of_over_0.2_Å_by_the_end_of_the_trial_at_4.498_eV": {"Si 39": [0.0, 0.03, 0.25], "Si 41": [0.0, -0.01, 0.22], "Si 42": [0.0, 0.01, 0.21], "Si 45": [-0.06, 0.04, 0.35], "Si 47": [-0.01, -0.02, 0.32], "Si 48": [0.05, 0.05, 0.3], "Si 57": [0.0, 0.03, 0.23], "Si 58": [0.02, -0.01, 2.63], "Si 61": [0.06, 0.12, 0.2], "F 63": [-0.02, -0.07, 2.49], "H 64": [0.21, -0.14, 0.16], "H 65": [-0.23, -0.11, 0.15], "H 66": [-0.11, 0.02, 0.4], "H 67": [0.2, -0.08, 0.14], "H 69": [0.12, 0.24, 0.2], "H 74": [0.06, 0.12, 0.19], "F 75": [0.05, -0.08, 2.49], "F 77": [0.02, -0.02, 2.66], "H 79": [-0.21, -0.15, 0.16]}}, "run_times": ["r²SCAN relaxation in VASP (80 atoms): 969 s on 32 vCPUs (Intel Xeon).", "single point in VASP (r²SCAN), 7 runs (76 to 80 atoms): 90 to 387 s each on 32 vCPUs (AMD EPYC, Intel Xeon).", "single points of a free atom or molecule in VASP, in several spin states (r²SCAN), 4 runs (4 atoms): 56 to 109 s each on 16 vCPUs (AMD EPYC, Intel Xeon).", "a leg of a r²SCAN trajectory in VASP, 4 runs (80 atoms): 3,002 to 4,671 s each on 32 vCPUs (AMD EPYC, Intel Xeon).", "single points in VASP (r²SCAN, r²SCAN+rVV10, PBEsol, RPBE), 2 runs (76 to 80 atoms): 156 to 238 s each on 32 vCPUs (AMD EPYC, Intel Xeon).", "single points of a free atom or molecule in VASP, in several spin states (r²SCAN, r²SCAN+rVV10, PBEsol, RPBE) (4 atoms): 95 s on 16 vCPUs (Intel Xeon).", "r²SCAN single point in VASP, with Bader's charges by critic2 (80 atoms): 95 s on 32 vCPUs (Intel Xeon).", "single points in VASP (r²SCAN, HSE06), 2 runs (76 to 80 atoms): 782 to 1,365 s each on 32 vCPUs (AMD EPYC, Intel Xeon).", "single points of a free atom or molecule in VASP, in several spin states (r²SCAN, HSE06) (4 atoms): 100 s on 16 vCPUs (Intel Xeon)."]}